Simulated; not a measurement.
{"formula": "Ba5B4O10F2", "space_group": "C2/c", "property": "lattice thermal conductivity", "of": {"temperature_K": 600}, "method": {"name": "the phonons' Boltzmann equation with three-phonon, four-phonon and isotope scattering, and wave-like tunnelling between branches, on forces from r²SCAN", "program": "The DFT code, phono3py 4.13 and FourPhonon 1.3, with our own scripts for the force constants", "known_error": "In our tests near 300 K, some in PBEsol, crystals that were too anharmonic for this method or had imaginary modes came out at 0.3 to 4 times the measured value."}, "notes": ["An element's sites are numbered in the order in which the structure lists them.", "Wavevectors q are in the reciprocal axes of the conventional cell.", "The remaining notes are on the crystal's structure and ground state.", "The gap in r²SCAN is typically 20 to 30% too narrow, by our tests."], "caution": "Some of these results are doubtful; see the notes after them.", "structure": {"cell": {"a": 20.719, "b": 7.129, "c": 8.594, "beta": 95.05}, "sites": [["Ba", "4e", 0, 0.0537, 0.25], ["Ba", "8f", 0.0851, 0.3838, 0.607], ["Ba", "8f", 0.1998, 0.1127, 0.3065], ["B", "8f", 0.0943, 0.1828, 0.994], ["B", "8f", 0.1882, 0.3685, 0.9155], ["O", "8f", 0.0417, 0.2681, 0.9186], ["O", "8f", 0.0958, -0.0008, 0.54], ["O", "8f", 0.1503, 0.2983, 0.0346], ["O", "8f", 0.187, 0.2637, 0.7833], ["O", "8f", 0.2204, 0.469, 0.4414], ["F", "8f", 0.0805, 0.3235, 0.3033]], "relaxed_in": "r²SCAN", "starting_structure": "a measured one from the Crystallography Open Database"}, "values": {"conductivity_W_per_m_K": null}, "ground_state": {"method": "r²SCAN", "program": "dft", "energy_above_hull_meV_per_atom": 0, "magnetic_order": "none"}, "notes_on_the_results": {"notes": ["The conductivity isn't settled, since at 600 K the calculated widths of its phonons are on average 19.2% of their frequencies, counting none as over 100%, and we trust this perturbation theory only up to 8%. Without four-phonon scattering, whose calculated rates are unsure once they are so high, the mean width would be 8.3%. The fitted force constants give no imaginary phonon.", "The solution itself came to 0.63 W/(m K), as a mean over directions. That and the figures below may be far off, and count as no values. In our tests, crystals that were too anharmonic mostly came out at 0.4 to 0.9 times their measured conductivities, but CuI at 4 times. The force constants were fitted to the forces in 70 randomly displaced supercells, with Born charges found by perturbation theory with r²SCAN.", "By direction, the solution came to 0.64 W/(m K) along a, 0.69 along b and 0.57 along c. These values by direction aren't settled, since the mesh of phonons is too coarse for them.", "The heat capacity is 2.41 MJ/(m³ K). In displacements as large as classical thermal motion's, the cubic forces are 21% of the harmonic ones. The strongest bonds set that figure, which says little of a loosely held atom. Over all the modes, most of which carry little heat, the phonons' widths are on average 19.2% of their frequencies, and would be 8.3% without four-phonon scattering. Four-phonon collisions make 45% of the scattering of those that carry the heat.", "Half of the heat is carried by phonons below 37 cm⁻¹, and nine tenths below 253, in a spectrum that reaches 1428 and whose widest gap runs from 831 to 961. Half is carried by free paths of over 1.9 nm, in modes that hold 0.44% of the heat capacity. Half is carried by phonons that are faster than 2.0 km/s, and half by those that live longer than 0.99 ps. These medians follow whichever modes still carry the heat, so more scattering can raise them.", "By frequency, in steps of 50 cm⁻¹ from zero, the shares of the heat are 65, 16, 4, 2, 2, 5, 1, 0 and 1%, with 5% above 450. By branch, counted from the lowest at each wavevector, the first 6 carry 20, 26, 13, 10, 1 and 1%, and the other 120 together 30%.", "These are the 8 modes with the largest shares of the heat on this mesh of 90 wavevectors, each with its number of equivalent wavevectors, its frequency, speed and lifetime, and their joint share: branch 3 at q = (1/3, 0, 0), ×2, 23 cm⁻¹, 4.2 km/s, 6.3 ps, 10.6%; branch 2 at q = (1/3, 0, 0), ×2, 14 cm⁻¹, 2.5 km/s, 10 ps, 6.0%; branch 4 at q = (0, 1/5, 0), ×2, 46 cm⁻¹, 4.4 km/s, 0.99 ps, 4.2%; branch 2 at q = (1/3, 0, −1/3), ×2, 33 cm⁻¹, 2.4 km/s, 2.2 ps, 3.7%; branch 1 at q = (1/3, 0, −1/3), ×2, 32 cm⁻¹, 2.2 km/s, 2.4 ps, 3.2%; branch 1 at q = (0, 0, 1/3), ×2, 30 cm⁻¹, 2.2 km/s, 1.9 ps, 3.0%; branch 1 at q = (1/3, 1/5, 0), ×4, 24 cm⁻¹, 1.9 km/s, 2.1 ps, 2.7%; branch 1 at q = (0, 1/5, 0), ×2, 20 cm⁻¹, 2.0 km/s, 2.9 ps, 2.5%. The modes nearest Γ also stand for the longer waves that the mesh misses, so their shares, and those of the lowest frequencies, depend on the mesh. The four-phonon rates are sampled at random, so the lifetime and share of a mode that is scattered mostly that way can be far off.", "It would be 21% higher without four-phonon scattering, the same with one isotope of each element, and the same by relaxation times, which treat every collision as resisting the flow. Tunnelling between modes gives 81% of it, or 0.51 W/(m K), which is left out of the shares of the heat above. Our own correction for the longest sound waves, which phono3py's mesh samples poorly, gives 2% of the conductivity. In grains of 100 nm, whose walls scatter every phonon, it is 0.63 W/(m K), or 100% as much. That includes 0.51 W/(m K) of tunnelling, which was calculated again with the walls' scattering added to the modes' widths. Of the heat in those grains, tunnelling aside, half is carried below 37 cm⁻¹ and nine tenths below 258, and the lowest three branches carry 57%. Tunnelling isn't calculated again for the mean values without four-phonon scattering and with one isotope of each element, but is held at 0.51 W/(m K).", "By the fitted force constants, the lowest optical mode at Γ is 47 cm⁻¹, with 70% of its kinetic energy on Ba (33% on Ba1 and 24% on Ba2) and 21% on O (11% on O1); and the lowest mode of the waves that double the cell, at the zone-boundary point q = (1, 0, 0), is 27 cm⁻¹, with 73% of its kinetic energy on Ba (46% on Ba3 and 20% on Ba2) and 21% on O. Under 40 cm⁻¹ the fit can be off by tens of cm⁻¹, and can hide a weak instability. A mode can be low because its atoms are heavy, so these shares needn't show which atom is held most loosely.", "At 600 K its phonons are strongly damped. Heat then also shifts their frequencies, which is left out, and can change the value by a third or more. The widths and the four-phonon share may be too high, and the conductivity too low, since the crystal has stiff bonds, with phonons up to 1428 cm⁻¹, and where such bonds swing, as in a molecular ion, this method can overstate four-phonon scattering.", "A separate calculation of its harmonic spectrum, by frozen waves, found no imaginary mode at its own wavevectors."]}, "run_times": {"this_property": ["Drawing of randomly displaced supercells: 4 s on 4 vCPUs (AMD EPYC).", "r²SCAN single point, 74 runs: from 16 s (126 atoms, 2 k-points) to 67 s (210 atoms, 4 k-points) on 16 vCPUs, summing to 39 min.", "r²SCAN DFPT permittivity and Born charges with their ground state (42 atoms, 16 k-points, further k-points of its own for the field's response): 43 s on 16 vCPUs (Intel Xeon).", "phono3py and FourPhonon, phonon Boltzmann transport with three-phonon scattering and randomly sampled four-phonon processes, after a fit of force constants to given forces (42 atoms, 90 three-phonon q-points): 19 min on 16 vCPUs (AMD EPYC).", "Together these used 16 vCPU-hours."]}}